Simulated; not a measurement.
{"formula": "RbKPb2F6", "space_group": "Amm2", "property": "refractive index and optical absorption", "method": {"name": "r²SCAN by independent particles, moved to HSE06's gap, without excitons, local fields, phonons or spin–orbit coupling", "program": "dft", "known_error": "In our tests on 54 crystals with direct gaps over 1.2 eV, it missed the refractive index measured below the gap by 3% on average, while Abbe numbers were about a quarter too high, and absorption near the edge was often only half the measured."}, "notes": ["If p, d or f levels of Pb form a band edge, spin–orbit coupling mixes them, which can brighten a weak or forbidden transition, though not one that parity forbids, and can shrink the spread between polarisations.", "The onsets share the error of HSE06's gap. In our tests on ten halides of Tl or Pb, HSE06 without spin–orbit coupling missed the measured gap by 0.3 eV on average, either way.", "In our tests on five halides of Tl or Pb, HSE06's gap with the coupling was 0.4 to 1.0 eV narrower than the measured one.", "Coordinates of k are in the reciprocal axes of the conventional cell.", "The remaining notes are on the crystal's structure and ground state.", "Without spin–orbit coupling, the gap in r²SCAN of a halide of Tl or Pb is typically about 10% too narrow.", "With spin–orbit coupling a gap in r²SCAN is usually too narrow, so it needn't be nearer the real one than the gap without."], "caution": "Some of these results are doubtful; see the notes after them.", "values": {"refractive_index_at_long_wavelengths": 1.63, "electronic_permittivity": 2.65, "refractive_index_at_589_nm": 1.66, "refractive_index_at_589_nm_by_polarisation": {"along a": 1.67, "along b": 1.66, "along c": 1.65}, "birefringence_at_long_wavelengths": 0.016, "birefringence_at_589_nm": 0.019, "abbe_number": 30, "onset_of_direct_absorption_at_1_per_μm_eV": 5.17, "onset_above_band_gap_eV": 0.61, "onset_of_direct_absorption_at_10_per_μm_eV": 5.48, "direct_absorption_at_589_nm_per_μm": 0, "efficiency_of_an_ideal_solar_cell_0.5_μm_thick_by_direct_absorption_percent": 0.0}, "structure": {"cell": {"a": 4.691, "b": 9.014, "c": 9.774}, "sites": [["Rb", "2a", 0, 0, 0], ["K", "2a", 0, 0, 0.4143], ["Pb", "4e", 0.5, 0.2367, 0.7188], ["F", "2b", 0.5, 0, 0.1778], ["F", "2b", 0.5, 0, 0.84], ["F", "4d", 0, 0.2182, 0.237], ["F", "4e", 0.5, 0.1812, 0.4355]], "relaxed_in": "r²SCAN", "starting_structure": "a calculated one, made by putting other elements into a structure from the Materials Project or the Crystallography Open Database and relaxing it with the learned potential PET-OMat"}, "ground_state": {"method": "r²SCAN", "program": "dft", "energy_above_hull_meV_per_atom": 35, "magnetic_order": "none"}, "notes_on_the_results": {"notes": ["Every transition is moved up by 0.68 eV, which makes the least direct gap 4.76 eV, as in HSE06. The band gap in HSE06 is 4.56 eV, and without phonons nothing is absorbed between the two.", "The transition across r²SCAN's least direct gap, at the zone-boundary point k = (0.5, 0, 0), is forbidden or nearly so: its Kane energy 2|p|²/m is under 0.01 eV. The first transition at that point whose mean Kane energy is 1 eV or more lies 0.65 eV higher.", "Direct absorption that is under 1 per μm, but can still matter in a thick piece, begins at the least direct gap of 4.76 eV.", "Some polarisation reaches 1 per μm at 5.00 eV, and at 5.74 eV all of them do, a spread of 0.74 eV. By axis, it is first reached at 5.00 eV along a, 5.43 eV along b and 5.74 eV along c.", "Up to 12 eV, the mean ε₂, smoothed by 0.1 eV, has peaks of 4.2 at 6.0 eV and 2.6 at 8.5 eV.", "Spin–orbit coupling, which is left out, narrows the least direct gap by 0.36 eV, and may move the onsets by as much."]}, "run_times": {"this_property": ["HSE06 single point with band energies (10 atoms, 36 k-points, bands at 4 k-points): 7 s on 16 vCPUs (AMD EPYC).", "r²SCAN single point with independent-particle optics (10 atoms, 72 k-points, 36-point k-mesh for the optics, 84 bands, k·p interpolation between the k-points): 26 s on 4 vCPUs (AMD EPYC).", "r²SCAN single point with independent-particle optics (10 atoms, 72 k-points, 1 k-point for the optics, 22 empty bands): 13 s on 4 vCPUs (AMD EPYC).", "Together these used 4.5 vCPU-minutes."]}}